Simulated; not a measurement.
{"formula": "Pa2TeS", "space_group": "R-3m", "property": "magnetic ground state among collinear orders", "method": {"name": "r²SCAN", "program": "dft", "known_error": "On compounds of Ce, Yb and the actinides in our tests, it told rightly whether a magnet has a net moment or is an antiferromagnet in 29 of 41, and gave moments to 30 of 43 that have no magnetic order. Its competing phases and elements may have used any of our builds. Put on one zero, their energies agreed within 0.13 meV per atom in nine of ten, but about one magnetic run in fifty ended in another state."}, "notes": ["The moments are spins alone, and a site's is that within a sphere whose radius is about 0.4 of its atom's shortest bond.", "The values with spin–orbit coupling rest on a further run, with no atom moved and the spins started along c. All the others leave it out.", "Few compounds of Pa have been made, so a missing competing phase is likelier than usual.", "A partly filled 5f shell has several states in r²SCAN, and a calculation can end in one that is up to 0.1 eV per atom above the lowest, with another gap and another ranking of the magnetic orders. In our tests, r²SCAN's volumes for metals with moments on uranium, plutonium or americium ran from 6% too small to 15% too large.", "DFT can miss strong correlation in the 5f bands of protactinium, so the real states at the Fermi level may be quite different."], "caution": "Some of these results are doubtful; see the notes after them.", "structure": {"cell": {"a": 4.064, "c": 20.796}, "sites": [["Pa", "6c", 0, 0, 0.2324], ["Te", "3a", 0, 0, 0], ["S", "3b", 0, 0, 0.5]], "relaxed_in": "r²SCAN", "starting_structure": "a calculated one from the Alexandria database"}, "values": {"magnetic_order": "ferromagnetic", "kind_of_order_is_decided_in_this_method": false, "net_moment_μB_per_formula_unit": 1.0, "magnetisation_T": 0.12, "site_moments_μB": {"Pa": 0.36}, "spin_polarisation_at_fermi_level_percent": -1, "with_spin_orbit": {"sizes_of_spin_moments_μB": {"Pa": 0.0}, "net_spin_moment_μB_per_formula_unit": 0.0}, "without_it_on_the_same_k_points": {"sizes_of_spin_moments_μB": {"Pa": 0.36}, "net_spin_moment_μB_per_formula_unit": 0.99}, "list_of_orders": [{"order": "parallel spins", "energy_meV_per_magnetic_atom": 0}, {"order": "spins opposed in all of the Pa–Pa pairs at 4.81 Å and all at 6.30 Å", "energy_meV_per_magnetic_atom": 0.0}, {"order": "no moments", "energy_meV_per_magnetic_atom": 4.5}]}, "ground_state": {"method": "r²SCAN", "program": "dft", "energy_above_hull_meV_per_atom": 38}, "notes_on_the_results": {"notes": ["By their coarse meshes of k-points, the list's energies can be several meV off.", "The polarisation is averaged over about 0.1 eV, and is negative since it favours the minority spin.", "The moments on protactinium are the spins alone, without the orbital moment, which opposes the spin and is usually as large or larger. The real moments on protactinium, and their order, may be quite different, and in many such metals they vanish.", "The magnetic order is undecided, since the lowest states are too close to rank with confidence. One of them has opposed spins and no net moment, and the values are for another. The pairs that Te or S bridges at over 140° are Pa–S–Pa at 5.43 Å (180°); and Pa–Te–Pa at 6.30 Å (180°). DFT often gives a metal weak moments that the real one lacks, so this one's may not be real.", "This is the lowest state found from 13 collinear starts. The list's distances and energies, per Pa, are from rougher runs with fewer k-points, on the structure relaxed from parallel spins. With the full k-points, and relaxed only where that promised a gain, the best other state lies 1.2 meV per Pa higher.", "Its states at the Fermi level have no value with spin–orbit coupling, since the ground state and the further runs with it and without it don't all have the same net moment, which may or may not be the coupling's doing.", "The moments vanish in a run with spin–orbit coupling, so the magnetic order that is given may exist only without it."]}}